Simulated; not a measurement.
{"material": "A free film of monoclinic (P2₁/c) ZrO2 with (-111) faces, 5 layers of cations thick, in a 1×2 cell, at its crystal's own lattice, bare", "series": ["A free film of monoclinic (P2₁/c) ZrO2 with (-111) faces, 5 layers of cations thick, at its crystal's own lattice, bare. What changes is the cell, in which a larger one allows more reconstructions.", "A free film of a compound in the phase monoclinic (P2₁/c) with (-111) faces, 5 layers of cations thick, in a 1×2 cell, at its crystal's own lattice, bare. What changes is the compound."], "method": "Plane-wave PAW DFT in VASP 6.6.1, with static nuclei and a 600 eV cutoff, on a neutral periodic film of Zr40O80 with 14 Å of vacuum and a dipole correction. It was cut from the crystal's r²SCAN+rVV10 structure (indexed on a cell of 5.130, 5.234 and 5.291 Å at 90.0°, 99.1° and 90.0°), with a face of 6.760 × 14.657 Å at 63.6°. Energies are on a 1×1 k-mesh that is shifted off Γ. Levels are on a 2×1 one with Γ, which can miss a band's edge, and so are HSE06's energies, as differences from r²SCAN+rVV10's. One-shot HSE06 is HSE06's energy and levels on r²SCAN+rVV10's orbitals, without self-consistency. There is no vibrational energy, substrate or electrode. The learned potential PET-MAD, with an electrostatic term of ours, relaxed 407 arrangements of a face on 1 cut between the layers of cations, with the inside held, and then 14 whole films. With its steps, r²SCAN+rVV10 relaxed 1 structure. No larger cell was searched, and no other phase unless the film fell into it. Every atom was free, with no symmetry. The other functionals' values are single points on that structure and on its crystal's. By our own marks, a film keeps its phase if at most a twentieth of its middle layers' bonds break, as few are new, and as vectors they lie within 0.42 Å of the crystal's on average. A bond that moves by over 1.2 Å counts as broken.", "known_errors": ["r²SCAN+rVV10's bare surface energies, as means over Wulff shapes, against 17 measured on oxides, nearly all by calorimetry on powders: 28% off on average (our mark is 25%), and 7 are too large in size; the changes between them are 79% off (mark 50%), and 37 of 49 go the right way. This missed our marks. The measurements disagree too: monoclinic ZrO2 has 3.45 J/m² by its heat of solution (Radha et al., 2009), and 1.93 by that of adsorbing water (Drazin and Castro, 2015).", "r²SCAN+rVV10's shifts of the outer atoms, against 18 from diffraction on TiO2, Al2O3, MgO and ZnO: 64% off on average (our mark is 40%), and 12 are too large in size; 16 of 18 have the right sign. This missed our marks.", "The crystals' ionisation energies in HSE06, one-shot or self-consistent, against 9 from photoemission on oxides and GaN: 7% off on average (our mark is 10%), and 3 are too large in size; the changes between them are 71% off (mark 50%), and 24 of 27 go the right way. This missed our marks.", "A search with twice the effort, from another seed, found a lower form, by over 0.02 J/m², in 0 of 40 bare films that keep their phase. The largest gain was 0.00 J/m², or 0% of their mean surface energy.", "The records give the forms so found, but a film with no such start may have missed as much.", "In PBEsol, Quantum ESPRESSO's energies for each area differ from VASP's by 1.1% on average, in 82 of our bare films.", "On average over the 319 of our bare ZrO2 films that had both, one-shot HSE06 differs from self-consistent HSE06 by 0.2% in the energy for each area, +0.05 eV (+0.6%) in the ionisation energy and +0.12 eV (+2.4%) in the gap."], "thickness_at_the_crystal's_density_nm": 1.58, "r²SCAN+rVV10_phase": "Of the 100 bonds that its middle has as cut, it has broken 0, and it has made 0 new. As vectors they lie 0.03 Å from the crystal's. The coordination there is 6.7. So it keeps its phase.", "energies": {"about": "The film's energy over that of its crystal, for the area of its two faces, so it's their mean.", "surface_energy_J_per_m2": {"r²SCAN+rVV10": 1.362, "r²SCAN": 1.139, "PBEsol": 1.082, "LDA": 1.294, "one-shot HSE06": 1.043, "spread_as_percent_of_the_main_value": 23}, "the_compound's_usual_phase": "monoclinic (P2₁/c)", "the_film's_energy_over_that_phase's_crystal_meV_per_cation": {"r²SCAN+rVV10": 377.3, "r²SCAN": 315.6, "PBEsol": 299.6, "LDA": 358.3, "one-shot HSE06": 288.9}}, "r²SCAN+rVV10_stress": {"about": "The film's stress beyond its crystal's, as the mean of its two faces. It's positive where a face would shrink, and x is along the cell's first axis.", "surface_stress_N_per_m": {"xx": 3.61, "yy": 2.17, "xy": 0.16}}, "levels_eV": {"the_top's_vacuum_over_the_bottom's": {"r²SCAN+rVV10": 0.0, "r²SCAN": 0.0, "PBEsol": 0.0, "LDA": 0.0}, "about_the_edges": "Against the vacuum beside each face. The film's own edges are its last filled and first empty levels, wherever in the film they lie. The crystal's edges are those of the bulk, placed by the mean potential at the middle layers' cations, so they leave out surface states and confinement.", "the_film's_own_edges": {"r²SCAN+rVV10": {"top": {"ionisation_energy": 6.85, "electron_affinity": 2.92}, "bottom": {"ionisation_energy": 6.84, "electron_affinity": 2.92}, "gap": 3.92}, "one-shot HSE06": {"top": {"ionisation_energy": 7.6, "electron_affinity": 2.48}, "bottom": {"ionisation_energy": 7.59, "electron_affinity": 2.48}, "gap": 5.11}}, "the_crystal's_edges": {"r²SCAN+rVV10": {"top": {"ionisation_energy": 7.16, "electron_affinity": 3.01}, "bottom": {"ionisation_energy": 7.16, "electron_affinity": 3.01}, "gap": 4.15}, "one-shot HSE06": {"top": {"ionisation_energy": 7.89, "electron_affinity": 2.58}, "bottom": {"ionisation_energy": 7.89, "electron_affinity": 2.58}, "gap": 5.31}}}, "r²SCAN+rVV10_structure": {"about": "Coordinations are Hoppe's effective ones, with their weighted bond lengths. An anion's charge is Bader's, with its hydrogens'. A face's anions are those down to 1.2 Å under its outer layer of cations.", "space_group_within_0.05_A": "P-1", "its_cut_leaves_two_like_faces": true, "the_crystal": {"coordination": 6.7, "bond_A": 2.143, "bader_charge_e": 2.68, "anions": ["8 O on 3 cations at 2.10 Å, -1.31 e", "8 O on 4 cations at 2.21 Å, -1.36 e"]}, "layers_of_cations_from_the_top": {"coordination": [5.8, 6.8, 6.7, 6.8, 5.8], "bond_A": [2.122, 2.143, 2.142, 2.143, 2.122], "bader_charge_e": [2.64, 2.68, 2.67, 2.68, 2.64]}, "spacings_between_them_A": [3.177, 3.167, 3.167, 3.177], "their_changes_from_the_crystal's_percent": [0.5, 0.2, 0.2, 0.5], "each_face's_anions_and_any_foreign_ones_inside": {"top": ["2 O on 2 cations at 1.98 Å, -1.21 e", "8 O on 3 cations at 2.15 Å, -1.34 e", "4 O on 4 cations at 2.20 Å, -1.37 e"], "bottom": ["2 O on 2 cations at 1.98 Å, -1.21 e", "8 O on 3 cations at 2.15 Å, -1.34 e", "4 O on 4 cations at 2.20 Å, -1.37 e"]}, "cell_A": [[6.76, 0.0, 0.0], [6.511, 13.131, 0.0], [0.0, 0.0, 29.1]], "fractional_positions": {"O": "0.7739 0.6123 0.7601; 0.7739 0.1123 0.7601; 0.1525 0.6781 0.7451; 0.1525 0.1781 0.7451; 0.6864 0.4337 0.7416; 0.6864 0.9337 0.7416; 0.3878 0.7671 0.7287; 0.3878 0.2671 0.7287; 0.1196 0.4485 0.7205; 0.1196 0.9485 0.7205; 0.7959 0.7707 0.6931; 0.7959 0.2707 0.6931; 0.3502 0.5327 0.6863; 0.3502 0.0327 0.6863; 0.7029 0.5972 0.6743; 0.7029 0.0972 0.6743; 0.0914 0.8046 0.6526; 0.0914 0.3046 0.6526; 0.4506 0.8601 0.6394; 0.4506 0.3601 0.6394; 0.0053 0.6220 0.6318; 0.0053 0.1220 0.6318; 0.6919 0.4455 0.6158; 0.6919 0.9455 0.6158; 0.4128 0.6347 0.6011; 0.4128 0.1347 0.6011; 0.0987 0.9568 0.5859; 0.0987 0.4568 0.5859; 0.6548 0.7202 0.5789; 0.6548 0.2202 0.5789; 0.0173 0.7795 0.5664; 0.0173 0.2795 0.5664; 0.3972 0.9829 0.5429; 0.3973 0.4829 0.5429; 0.7547 0.0450 0.5297; 0.7547 0.5450 0.5297; 0.3141 0.8061 0.5229; 0.3141 0.3061 0.5229; 0.9963 0.1303 0.5072; 0.9963 0.6303 0.5072; 0.7201 0.8173 0.4928; 0.7201 0.3173 0.4928; 0.4023 0.1415 0.4771; 0.4023 0.6415 0.4771; 0.9617 0.9026 0.4703; 0.9617 0.4026 0.4703; 0.3190 0.4648 0.4571; 0.3190 0.9648 0.4571; 0.6990 0.1681 0.4336; 0.6990 0.6681 0.4336; 0.0614 0.7274 0.4211; 0.0614 0.2274 0.4211; 0.6175 0.9908 0.4141; 0.6175 0.4908 0.4141; 0.3034 0.3129 0.3989; 0.3034 0.8129 0.3989; 0.0242 0.5021 0.3842; 0.0242 0.0021 0.3842; 0.7109 0.8257 0.3682; 0.7109 0.3257 0.3682; 0.2656 0.0876 0.3606; 0.2656 0.5876 0.3606; 0.6248 0.1431 0.3473; 0.6248 0.6431 0.3473; 0.0136 0.3503 0.3257; 0.0136 0.8503 0.3257; 0.3662 0.4149 0.3136; 0.3662 0.9149 0.3136; 0.9205 0.1770 0.3069; 0.9205 0.6770 0.3069; 0.5968 0.4991 0.2795; 0.5968 0.9991 0.2795; 0.3286 0.6805 0.2712; 0.3286 0.1805 0.2712; 0.0299 0.5139 0.2584; 0.0299 0.0139 0.2584; 0.5640 0.2694 0.2549; 0.5640 0.7694 0.2549; 0.9425 0.3354 0.2399; 0.9425 0.8354 0.2399", "Zr": "0.5193 0.6051 0.7296; 0.5193 0.1051 0.7296; 0.0326 0.8270 0.7204; 0.0326 0.3270 0.7204; 0.9831 0.6059 0.7111; 0.9831 0.1059 0.7111; 0.4730 0.3810 0.7109; 0.4730 0.8810 0.7109; 0.8134 0.7890 0.6205; 0.8134 0.2890 0.6205; 0.3314 0.0172 0.6125; 0.3314 0.5172 0.6125; 0.7715 0.5646 0.6057; 0.7715 0.0646 0.6057; 0.2965 0.7894 0.5965; 0.2965 0.2894 0.5965; 0.1173 0.9748 0.5115; 0.1173 0.4748 0.5115; 0.6410 0.1982 0.5027; 0.6410 0.6982 0.5027; 0.0756 0.7493 0.4972; 0.0756 0.2493 0.4972; 0.5990 0.9728 0.4885; 0.5990 0.4728 0.4885; 0.4198 0.1583 0.4035; 0.4198 0.6583 0.4035; 0.9447 0.3830 0.3943; 0.9447 0.8830 0.3943; 0.3848 0.4304 0.3875; 0.3848 0.9304 0.3875; 0.9028 0.6586 0.3795; 0.9028 0.1586 0.3795; 0.2433 0.5665 0.2891; 0.2433 0.0665 0.2891; 0.7333 0.3417 0.2889; 0.7333 0.8417 0.2889; 0.6841 0.1205 0.2796; 0.6841 0.6205 0.2796; 0.1974 0.3423 0.2704; 0.1974 0.8423 0.2704"}}, "run_times": ["a crystal's r²SCAN+rVV10 relaxation in VASP, with steps from PET-MAD (12 atoms): 274 s on 16 vCPUs (AMD EPYC).", "a search of the faces with the learned potential PET-MAD, 4 runs (60 to 120 atoms): 151 to 987 s each on 16 vCPUs (AMD EPYC).", "a film's r²SCAN+rVV10 relaxation in VASP, with steps from PET-MAD (60 atoms): 602 s on 16 vCPUs (AMD EPYC).", "a film's r²SCAN+rVV10 relaxation in VASP, with steps from PET-MAD (120 atoms): 1,064 s on 32 vCPUs (AMD EPYC).", "relaxations with the learned potential PET-MAD (60 atoms): 57 s on 8 vCPUs (AMD EPYC).", "a film's single points in VASP, in r²SCAN+rVV10, r²SCAN, PBEsol and the LDA, with Bader's charges by critic2 (120 atoms): 3,039 s on 32 vCPUs (AMD EPYC).", "a film's one-shot HSE06 single point in VASP, after one in r²SCAN+rVV10 (120 atoms): 3,432 s on 32 vCPUs (AMD EPYC).", "a crystal's single points in VASP, in r²SCAN+rVV10, r²SCAN, PBEsol and the LDA, with Bader's charges by critic2 (24 atoms): 282 s on 8 vCPUs (AMD EPYC).", "a crystal's one-shot HSE06 single point in VASP, after one in r²SCAN+rVV10 (24 atoms): 211 s on 16 vCPUs (Intel Xeon).", "a crystal's single points in VASP, in r²SCAN+rVV10, r²SCAN, PBEsol and the LDA, with Bader's charges by critic2 (12 atoms): 179 s on 16 vCPUs (AMD EPYC).", "a crystal's one-shot HSE06 single point in VASP, after one in r²SCAN+rVV10 (12 atoms): 197 s on 8 vCPUs (AMD EPYC)."]}